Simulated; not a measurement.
{"formula": "InGa4S7", "space_group": "Pmn2_1", "property": "pair of antisites", "of": {"defect": "Ga and In on each other's sites", "charge": 0}, "method": {"name": "r²SCAN+rVV10 supercell, relaxed in a fixed cell", "program": "dft", "known_error": "It wasn't checked against measurement; in our tests larger cells changed it by up to 0.52 eV, and may change it by more where the two atoms aren't neighbours or leave their sites."}, "notes": ["Only the neutral defect was calculated, though in a crystal with a gap a charged one may cost less.", "An element's sites are numbered in the order in which the structure lists them.", "The remaining notes are on the crystal's structure and ground state.", "r²SCAN+rVV10 can choose the wrong magnetic order, or give one to a crystal that really has none."], "caution": "The crystal's structure or ground state is in some doubt; see the notes after the results.", "values": {"energy_to_exchange_two_nearby_atoms_eV": null}, "structure": {"cell": {"a": 14.892, "b": 6.299, "c": 5.989}, "sites": [["In", "2a", 0, 0.0518, 0], ["Ga", "4b", 0.1234, 0.3447, 0.4802], ["Ga", "4b", 0.2442, 0.8215, 0.4873], ["S", "2a", 0, 0.1445, 0.5688], ["S", "4b", 0.1179, 0.6756, 0.6042], ["S", "4b", 0.1236, 0.3301, 0.0949], ["S", "4b", 0.2522, 0.1721, 0.5986]], "relaxed_in": "r²SCAN+rVV10", "starting_structure": "a calculated one from the Alexandria database"}, "ground_state": {"method": "r²SCAN+rVV10", "program": "dft", "energy_above_hull_meV_per_atom": 83, "magnetic_order": "antiferromagnetic"}, "notes_on_the_results": {"notes": ["Its energy isn't settled. Of the 59 atoms over 5.0 Å away, it moves 8 by more than the 0.5 Å that is allowed. The largest such move is In's 1.80 Å, so the supercell may be too small for it, or the crystal unstable. The crystal itself has a lower form, into which the defect lets it relax. With both atoms back on their own sites, the supercell of 96 atoms relaxes to 12 meV per atom under the crystal, or 1.16 eV in all. There In has moved furthest, by 1.81 Å, and to within 0.1 Å the space group is Pm. In a supercell of 96 atoms that repeats every 12.0 Å, the calculation gave 0.20 eV for the exchange of Ga2–In (3.89 Å). The swap is set against the supercell relaxed without it, which lies 1.16 eV under the undistorted crystal. A lone swap's energy in this crystal may be very different, so nothing here counts as a value. A learned potential (PET-OMat) gave DFT its first guess.", "The remaining notes are on the crystal's structure and ground state.", "Where a spin is spread over several atoms, as here, the gap in r²SCAN+rVV10 was typically about half of HSE06's in our tests."]}, "run_times": {"this_property": ["The learned potential PET-OMat, relaxations of a supercell with an antisite pair (96 atoms, 3 defect positions): 3.8 min on 16 vCPUs (AMD EPYC).", "r²SCAN+rVV10 relaxation in a fixed cell, 10 runs (96 atoms, 4 k-points, spin-polarised): from 2.3 min to 7.6 min (both of those: 9 steps) on 16 vCPUs, summing to 35 min.", "r²SCAN+rVV10 single point, 5 runs: from 22 s (48 atoms, 8 k-points, spin-polarised) to 3.3 min (96 atoms, 24 k-points) on 16 vCPUs, summing to 9.4 min.", "Together these used 13 vCPU-hours.", "Its runs, timed or not, include those on the perfect crystal."]}}